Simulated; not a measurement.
{"formula": "LiLa4NiO8", "space_group": "Cmmm", "property": "electronic permittivity and Born charges", "method": {"name": "HSE06 perturbation theory, with the ions held, on the structure from r²SCAN+U (U = 2.4 eV on Ni), in its magnetic order and averaged over that order's domains", "program": "dft", "known_error": "In our tests of HSE06 on 15 magnetic insulators, beside four in which it gave no value or didn't finish, the electronic permittivity was typically 6% from the measured one, and no crystal's mean error was much over 10%, except in two compounds of Eu, whose values were 20 and 51% too high."}, "notes": ["The indices and the reflectance, at normal incidence, hold well below the gap and above the vibrations, and the polarisability is by Clausius and Mossotti's relation. A single permittivity is a mean over directions, and the single index and the reflectance follow from the mean electronic permittivity. The principal indices are listed lowest first, and the birefringence is their spread.", "Tensors have x along a and y in the plane of a and b, and a Born tensor is that of the atom at its site's listed position, with a row for each direction of the field. An element's sites are numbered in the structure's order.", "The structure's stability wasn't tested in HSE06.", "The remaining notes are on the crystal's structure and ground state.", "In our tests on oxides, the gap in r²SCAN with a U missed measured ones by 0.5 eV on average, and was about as often too wide as too narrow.", "r²SCAN+U can choose the wrong magnetic order, or give one to a crystal that really has none."], "values": {"electronic_permittivity": 4.7, "refractive_index": 2.17, "principal_refractive_indices": [2.139, 2.149, 2.218], "birefringence": 0.079, "reflectance_below_the_gap": 0.136, "electronic_polarisability_Å3_per_formula_unit": 24.0, "electronic_permittivity_tensor": [[4.62, 0, 0], [0, 4.92, 0], [0, 0, 4.57]], "born_charges_e": [{"site": "Li", "mean": 1.36, "tensor": [[1.48, 0, 0], [0, 1.09, 0], [0, 0, 1.5]]}, {"site": "La1", "mean": 4.05, "tensor": [[3.45, 0, 0], [0, 4.54, 0], [0, 0, 4.15]]}, {"site": "La2", "mean": 4.14, "tensor": [[4.27, 0, 0], [0, 4.65, 0], [0, 0, 3.51]]}, {"site": "Ni", "mean": 2.03, "tensor": [[1.97, 0, 0], [0, 2.26, 0], [0, 0, 1.87]]}, {"site": "O1", "mean": -2.67, "tensor": [[-2.59, 0, 0], [0, -2.86, 0], [0, 0, -2.57]]}, {"site": "O2", "mean": -2.64, "tensor": [[-2.28, 0, 0], [0, -3.34, 0], [0, 0, -2.29]]}, {"site": "O3", "mean": -2.29, "tensor": [[-2.29, 0, -0.07], [0, -2.33, 0], [-0.04, 0, -2.24]]}]}, "structure": {"cell": {"a": 5.312, "b": 12.866, "c": 5.315}, "sites": [["Li", "2a", 0, 0, 0], ["La", "4i", 0, 0.3628, 0], ["La", "4j", 0, 0.1364, 0.5], ["Ni", "2c", 0.5, 0, 0.5], ["O", "4i", 0, 0.1799, 0], ["O", "4j", 0, 0.3244, 0.5], ["O", "8o", 0.2543, 0, 0.2565]], "relaxed_in": "r²SCAN+U (U = 2.4 eV on Ni)", "starting_structure": "a calculated one from the Materials Project"}, "ground_state": {"method": "r²SCAN+U", "program": "dft", "energy_above_hull_meV_per_atom": 0, "magnetic_order": "antiferromagnetic"}, "run_times": {"this_property": ["HSE06 single point (28 atoms, 12 k-points, spin-polarised): 4.5 min on 16 vCPUs (Intel Xeon).", "HSE06 DFPT permittivity and Born charges with their ground state (28 atoms, 12 k-points, further k-points of its own for the field's response, spin-polarised): 7.0 min on 32 vCPUs (Intel Xeon).", "Together these used 4.9 vCPU-hours."]}}